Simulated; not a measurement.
{"formula": "LuRh2", "space_group": "Fd-3m", "property": "magnetic order and moments", "units": {"net spin moment": "μB per formula unit"}, "notes": ["The measured volume is a single paper's, mostly at room temperature, and other papers' can differ from it by 1 or 2%.", "A ground state's magnetic order is among collinear orders.", "A ground state's net spin moment is of the spins alone.", "A hybrid's magnetic order is among a few collinear orders from r²SCAN's search.", "The starting structure is a measured one from the Crystallography Open Database, with 6 atoms in the primitive cell.", "Each ground state has the lowest of a few collinear magnetic orders, which needn't be the real crystal's.", "A method without structure_from relaxed the crystal itself. Its time sums all of its runs on this crystal, with any search of magnetic orders. A method with structure_from starts from that ground state, whose runs its time leaves out, and so does one with relaxed_again_from, which then relaxes the crystal by its own method. Runs on elements and free atoms, which many crystals share, are mostly left out too. Machines differ, so like runs' times can differ severalfold. K-points are counted before symmetry."], "calculated": {"the local density approximation": [{"method": "LDA", "program": "our DFT code", "values": {"magnetic order": "none", "net spin moment": 0.0}, "volume_above_measured_percent": -4.5, "vCPU_hours": 0.041, "longest_run": "Our DFT code, LDA single point with band energies (6 atoms, 8×8×8 k-mesh, bands at 96 k-points): 11 s on 4 vCPUs (Intel Xeon)"}], "GGAs": [{"method": "AM05", "program": "VASP 6.6.1", "values": {"magnetic order": "none", "net spin moment": 0.0}, "volume_above_measured_percent": -2.0}, {"method": "BLYP", "program": "our DFT code", "values": {"magnetic order": "none", "net spin moment": 0.0}, "volume_above_measured_percent": 6.9, "vCPU_hours": 0.049, "longest_run": "Our DFT code, BLYP single point with band energies (6 atoms, 432 k-points, bands at 72 k-points): 10 s on 4 vCPUs (Intel Xeon)"}, {"method": "PBE", "program": "VASP 6.6.1", "values": {"magnetic order": "none", "net spin moment": 0.0}, "volume_above_measured_percent": 2.5}, {"method": "PBE", "program": "our DFT code", "values": {"magnetic order": "none", "net spin moment": 0.0}, "volume_above_measured_percent": 2.4, "vCPU_hours": 0.046, "longest_run": "Our DFT code, PBE single point with band energies (6 atoms, 432 k-points, bands at 83 k-points): 11 s on 4 vCPUs (Intel Xeon)"}, {"method": "PBEsol", "program": "our DFT code", "values": {"magnetic order": "none", "net spin moment": 0.0}, "volume_above_measured_percent": -1.9, "vCPU_hours": 0.05, "longest_run": "Our DFT code, PBEsol relaxation (6 atoms, 7×7×7 k-mesh, 5 steps): 11 s on 4 vCPUs (Intel Xeon)"}, {"method": "PBEsol", "program": "VASP 6.6.1", "values": {"magnetic order": "none", "net spin moment": 0.0}, "volume_above_measured_percent": -1.7}, {"method": "revPBE", "program": "our DFT code", "values": {"magnetic order": "none", "net spin moment": 0.0}, "volume_above_measured_percent": 4.1, "vCPU_hours": 0.043, "longest_run": "Our DFT code, revPBE single point with band energies (6 atoms, 432 k-points, bands at 83 k-points): 12 s on 4 vCPUs (Intel Xeon)"}, {"method": "RPBE", "program": "our DFT code", "values": {"magnetic order": "none", "net spin moment": 0.0}, "volume_above_measured_percent": 4.8, "vCPU_hours": 0.044, "longest_run": "Our DFT code, RPBE single point with band energies (6 atoms, 432 k-points, bands at 83 k-points): 12 s on 4 vCPUs (Intel Xeon)"}], "GGAs with dispersion forces": [{"method": "BEEF-vdW", "program": "VASP 6.6.1", "values": {"magnetic order": "none", "net spin moment": 0.0}, "volume_above_measured_percent": 4.0}, {"method": "optB86b-vdW", "program": "VASP 6.6.1", "values": {"magnetic order": "none", "net spin moment": 0.0}, "volume_above_measured_percent": -0.2}, {"method": "optB88-vdW", "program": "VASP 6.6.1", "values": {"magnetic order": "none", "net spin moment": 0.0}, "volume_above_measured_percent": 1.6}, {"method": "PBE+D3", "program": "our DFT code", "values": {"magnetic order": "none", "net spin moment": 0.0}, "volume_above_measured_percent": -0.8, "vCPU_hours": 0.042, "longest_run": "Our DFT code, PBE+D3 single point (6 atoms, 5×5×5 k-mesh, spin-polarised): 9 s on 4 vCPUs (Intel Xeon)"}, {"method": "rev-vdW-DF2", "program": "VASP 6.6.1", "values": {"magnetic order": "none", "net spin moment": 0.0}, "volume_above_measured_percent": 0.2}, {"method": "revPBE+D3", "program": "our DFT code", "values": {"magnetic order": "none", "net spin moment": 0.0}, "volume_above_measured_percent": -1.9, "vCPU_hours": 0.038, "longest_run": "Our DFT code, revPBE+D3 single point (6 atoms, 7×7×7 k-mesh, light settings): 7 s on 4 vCPUs (Intel Xeon)"}, {"method": "rVV10", "program": "VASP 6.6.1", "values": {"magnetic order": "none", "net spin moment": 0.0}, "volume_above_measured_percent": 4.5}, {"method": "vdW-DF-cx", "program": "VASP 6.6.1", "values": {"magnetic order": "none", "net spin moment": 0.0}, "volume_above_measured_percent": -1.5}, {"method": "vdW-DF2", "program": "VASP 6.6.1", "values": {"magnetic order": "none", "net spin moment": 0.0}, "volume_above_measured_percent": 10.2}, {"method": "vdW-DF3-opt2", "program": "VASP 6.6.1", "values": {"magnetic order": "none", "net spin moment": 0.0}, "volume_above_measured_percent": -0.1}], "meta-GGAs": [{"method": "LAK", "program": "VASP 6.6.1", "values": {"magnetic order": "none", "net spin moment": 0.0}, "volume_above_measured_percent": 4.7}, {"method": "MS2", "program": "VASP 6.6.1", "values": {"magnetic order": "none", "net spin moment": 0.0}, "volume_above_measured_percent": -1.1}, {"method": "OFR2", "program": "VASP 6.6.1", "values": {"magnetic order": "none", "net spin moment": 0.0}, "volume_above_measured_percent": -1.4}, {"method": "r²SCAN", "program": "our DFT code", "values": {"magnetic order": "none", "net spin moment": 0.0}, "volume_above_measured_percent": 0.0, "vCPU_hours": 0.051, "longest_run": "Our DFT code, r²SCAN single point with band energies (6 atoms, 432 k-points, bands at 83 k-points): 14 s on 4 vCPUs (Intel Xeon)"}, {"method": "r²SCAN", "program": "VASP 6.6.1", "values": {"magnetic order": "none", "net spin moment": 0.0}, "volume_above_measured_percent": 0.2}, {"method": "r²SCAN", "program": "ABINIT 10.8.3", "values": {"magnetic order": "none", "net spin moment": 0.0}, "volume_above_measured_percent": 0.5}, {"method": "r²SCAN+D3", "program": "our DFT code", "values": {"magnetic order": "none", "net spin moment": 0.0}, "volume_above_measured_percent": -1.4, "vCPU_hours": 0.072, "longest_run": "Our DFT code, r²SCAN+D3 single point with band energies (6 atoms, 432 k-points, bands at 96 k-points): 14 s on 4 vCPUs (Intel Xeon)"}, {"method": "r²SCAN+D4", "program": "our DFT code", "values": {"magnetic order": "none", "net spin moment": 0.0}, "volume_above_measured_percent": -0.9, "vCPU_hours": 0.039, "longest_run": "Our DFT code, r²SCAN+D4 relaxation (6 atoms, 7×7×7 k-mesh, 5 steps): 6 s on 4 vCPUs (AMD EPYC)"}, {"method": "r²SCAN+rVV10", "program": "our DFT code", "values": {"magnetic order": "none", "net spin moment": 0.0}, "volume_above_measured_percent": -1.2, "vCPU_hours": 0.047, "longest_run": "Our DFT code, r²SCAN+rVV10 single point (6 atoms, 1,024 k-points): 12 s on 4 vCPUs (Intel Xeon)"}, {"method": "SCAN", "program": "VASP 6.6.1", "values": {"magnetic order": "none", "net spin moment": 0.0}, "volume_above_measured_percent": -1.7}], "hybrid functionals": [{"method": "B3LYP", "program": "our DFT code", "values": {"magnetic order": "none", "net spin moment": 0.0}, "volume_above_measured_percent": 3.7, "vCPU_hours": 1.1, "longest_run": "Our DFT code, B3LYP single point (6 atoms, 5×5×5 k-mesh, spin-polarised): 80 s on 16 vCPUs (Intel Xeon)"}, {"method": "HSE06", "program": "our DFT code", "values": {"magnetic order": "none", "net spin moment": 0.0}, "volume_above_measured_percent": -0.3, "vCPU_hours": 0.59, "longest_run": "Our DFT code, HSE06 relaxation (6 atoms, 5×5×5 k-mesh, 4 steps): 33 s on 16 vCPUs (AMD EPYC)"}, {"method": "HSE06+D3", "program": "our DFT code", "values": {"magnetic order": "none", "net spin moment": 0.0}, "volume_above_measured_percent": -4.4, "vCPU_hours": 0.65, "longest_run": "Our DFT code, HSE06+D3 single point (6 atoms, 5×5×5 k-mesh, spin-polarised): 48 s on 16 vCPUs (AMD EPYC)"}, {"method": "HSEsol", "program": "our DFT code", "values": {"magnetic order": "none", "net spin moment": 0.0}, "volume_above_measured_percent": -3.0, "vCPU_hours": 1.0, "longest_run": "Our DFT code, HSEsol relaxation (6 atoms, 5×5×5 k-mesh, 5 steps): 99 s on 16 vCPUs (AMD EPYC)"}, {"method": "PBE0", "program": "our DFT code", "values": {"magnetic order": "none", "net spin moment": 0.0}, "volume_above_measured_percent": -0.2, "vCPU_hours": 1.3, "longest_run": "Our DFT code, PBE0 single point (6 atoms, 5×5×5 k-mesh, spin-polarised): 2.2 min on 16 vCPUs (AMD EPYC)"}, {"method": "r²SCAN0", "program": "our DFT code", "values": {"magnetic order": "none", "net spin moment": 0.0}, "volume_above_measured_percent": -1.7, "vCPU_hours": 0.88, "longest_run": "Our DFT code, r²SCAN0 relaxation (6 atoms, 5×5×5 k-mesh, 5 steps): 58 s on 16 vCPUs (AMD EPYC)"}, {"method": "r²SCANh", "program": "our DFT code", "values": {"magnetic order": "none", "net spin moment": 0.0}, "volume_above_measured_percent": -0.7, "vCPU_hours": 0.71, "longest_run": "Our DFT code, r²SCANh relaxation (6 atoms, 5×5×5 k-mesh, 4 steps): 41 s on 16 vCPUs (AMD EPYC)"}]}, "without_a_value": [{"methods": ["revTPSS in VASP"], "why": "Our set-up doesn't run it."}, {"methods": ["r²SCAN-L in VASP"], "why": "Our set-up doesn't run it."}]}